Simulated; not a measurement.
{"formula": "KCdCl2F", "space_group": "P2_1/m", "property": "band gap", "method": {"name": "HSE06, without phonons or spin–orbit coupling, but for the values that name the coupling", "program": "dft"}, "notes": ["HSE06's band edges were sought on its k-mesh, at points where the ground state's bands lie at or near their edges, and where its own levels pointed to a narrower gap. So a place that symmetry doesn't fix is usually taken from those bands, and is only rough.", "Coordinates of k are in the reciprocal axes of the conventional cell."], "structure": {"cell": {"a": 7.298, "b": 3.97, "c": 8.105, "beta": 101.87}, "sites": [["K", "2e", 0.1543, 0.25, 0.3595], ["Cd", "2e", 0.3409, 0.25, 0.8228], ["Cl", "2e", 0.5934, 0.25, 0.3654], ["Cl", "2e", 0.7096, 0.25, -0.0367], ["F", "2e", 0.0612, 0.25, 0.6785]], "relaxed_in": "r²SCAN+rVV10", "starting_structure": "a calculated one from the Alexandria database"}, "values": {"band_gap_eV": 5.12, "gap_type": "indirect", "valence_top_at": "near k = (0.44, 0.19, 0)", "conduction_bottom_at": "Γ", "least_direct_gap_eV": 5.29, "least_direct_gap_at": "Γ", "band_gap_with_spin_orbit_eV": 5.12}, "ground_state": {"method": "r²SCAN+rVV10", "program": "dft", "energy_above_hull_meV_per_atom": 43, "band_gap_eV": 4.29, "magnetic_order": "none"}, "notes_on_the_results": {"notes": ["Spin–orbit coupling doesn't change the gap in r²SCAN on this structure, and so is taken not to change HSE06's."], "on_the_method": {"known_error": "In our tests on ten ionic halides to which it gave 4 to 6 eV, HSE06 was 1.1 to 2.6 eV narrower than the measured band gap."}}, "run_times": {"this_property": ["HSE06 single point with band energies, 2 runs (10 atoms, 30 k-points): 18 s (bands at 10 k-points) and 20 s (bands at 1 k-point) on 16 vCPUs (Intel Xeon).", "r²SCAN single point, 2 runs (10 atoms): 9 s (48 k-points) and 20 s (180 k-points) on 4 vCPUs (Intel Xeon).", "r²SCAN single point with band energies (10 atoms, 48 k-points, bands at 101 k-points): 10 s on 16 vCPUs (Intel Xeon).", "r²SCAN single point with band energies (10 atoms, 48 k-points, bands at 59 k-points): 21 s on 4 vCPUs (Intel Xeon).", "r²SCAN+SOC single point with band energies (10 atoms, 48 k-points, with a search for the band edges over many further k-points): 11 s on 16 vCPUs (Intel Xeon).", "Together these used 19 vCPU-minutes.", "Of these, the runs added for a study of the band edges with spin–orbit coupling (methods run: r²SCAN, r²SCAN+SOC) used 8.9 vCPU-minutes.", "A calculation may also rest on runs that weren't added for it."]}}